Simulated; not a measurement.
{"formula": "La2SbS5", "space_group": "Pbam", "property": "band gap", "method": {"name": "HSE06, without phonons or spin–orbit coupling, but for the values that name the coupling", "program": "dft", "known_error": "In our tests HSE06 closed several narrow gaps, of up to 0.3 eV, and an optical one of 0.75 eV. A zero can also be false where the real crystal has a lower symmetry."}, "notes": ["The calculation keeps the crystal's symmetry, so it could miss a gap that needs orbitals or charges to order, or atoms to pair."], "structure": {"cell": {"a": 7.82, "b": 11.429, "c": 4.12}, "sites": [["La", "4g", 0.0687, 0.3311, 0], ["Sb", "2b", 0, 0, 0.5], ["S", "2d", 0, 0.5, 0.5], ["S", "4g", 0.1883, 0.0692, 0], ["S", "4h", 0.1502, 0.7947, 0.5]], "relaxed_in": "r²SCAN", "starting_structure": "a calculated one from the Alexandria database"}, "values": {"band_gap_eV": 0.0, "band_gap_with_spin_orbit_eV": 0.0}, "ground_state": {"method": "r²SCAN", "program": "dft", "energy_above_hull_meV_per_atom": 10, "band_gap_eV": 0.0, "band_gap_with_spin_orbit_eV": 0.0, "magnetic_order": "none"}, "notes_on_the_results": {"notes": ["When HSE06 is made self-consistent with spin–orbit coupling, there is still no gap."]}, "run_times": {"this_property": ["HSE06 single point with band energies (16 atoms, 48 k-points, bands at 5 k-points): 30 s on 32 vCPUs (AMD EPYC).", "r²SCAN+SOC single point with band energies (16 atoms, 72 k-points, with a search for the band edges over many further k-points): 35 s on 16 vCPUs (AMD EPYC).", "HSE06+SOC single point (16 atoms, 48 k-points): 2.7 min on 32 vCPUs (AMD EPYC).", "Together these used 1.9 vCPU-hours."]}}